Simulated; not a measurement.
{"formula": "ErP", "space_group": "Fm-3m", "property": "Bader charges", "method": {"name": "r²SCAN, with Bader's analysis of the density", "program": "our DFT code", "known_error": "In our tests on ten compounds of lanthanides with 4f in the core, our DFT code's charge on the lanthanide was 0.03 to 0.08 e higher than VASP's, and no other element's differed by more."}, "notes": ["A Bader charge is not an oxidation state: in a salt it's usually smaller, and in an alloy it also counts how the atoms share the space.", "Our own script averages the atoms' charges, and gives any maximum of the density on a bond between two like atoms of a non-metal or metalloid to those atoms.", "Electrons between the atoms, as in an electride, count as an atom's unless the density has a maximum there.", "The remaining notes are on the crystal's structure and ground state.", "Er is calculated as trivalent, with its 4f electrons held in the core, so their moment and levels are left out. Its PAW file is pslibrary's, regenerated with an added f projector that was set by agreement with VASP."], "values": {"mean_charges_e": {"Er": 1.79, "P": -1.79}, "mean_basin_volumes_Å3": {"Er": 15.3, "P": 28.7}}, "structure": {"cell": {"a": 5.605}, "sites": [["Er", "4a", 0, 0, 0], ["P", "4b", 0.5, 0.5, 0.5]], "relaxed_in": "r²SCAN", "starting_structure": "a calculated one from the Materials Project"}, "ground_state": {"method": "r²SCAN", "program": "our DFT code", "energy_above_hull_meV_per_atom": 0, "magnetic_order_without_4f_moments": "none"}, "run_times": {"this_property": ["Our DFT code, r²SCAN single point with Bader charges (2 atoms, 17×17×17 k-mesh): 4 s on 4 vCPUs (AMD EPYC)."]}}